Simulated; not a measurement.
{"formula": "InRuO4", "space_group": "P2_1/c", "property": "a calculation that gave no result", "of": {"calculation": "a search for hops corrected in HSE06", "settings": {"ion": "O", "by": "vacancy", "directions": 1}}, "method": {"name": "a search for hops corrected in HSE06, for the crystal as relaxed in r²SCAN", "program": "dft"}, "notes": ["The remaining notes are on the crystal's structure and ground state.", "r²SCAN can choose the wrong magnetic order, or give one to a crystal that really has none."], "caution": "The crystal's structure or ground state is in some doubt; see the notes after the results.", "structure": {"cell": {"a": 5.678, "b": 4.74, "c": 5.579, "beta": 110.56}, "sites": [["In", "2a", 0, 0, 0], ["Ru", "2d", 0.5, 0, 0.5], ["O", "4e", 0.1721, 0.1656, 0.377], ["O", "4e", 0.3704, 0.7123, 0.679]], "relaxed_in": "r²SCAN", "starting_structure": "a calculated one from the Alexandria database"}, "ground_state": {"method": "r²SCAN", "program": "dft", "energy_above_hull_meV_per_atom": 5, "magnetic_order": "antiferromagnetic"}, "notes_on_the_results": {"notes": ["No barrier is given for O by vacancies, since two of the vacancy's supercells ended in different magnetic states, with net moments of 0.0 and 2.0 μB. The search ran in the learned potential PET-OMat, in a supercell of 96 atoms that repeats every 11.0 Å, with the crystal's lattice held. The vacancy is made by removing O²⁻, against a uniform background charge. The lattice is r²SCAN's, and HSE06's own could give another barrier. r²SCAN by the DFT code ran first, and put the saddle that seems to limit the path at 0.74 eV above one form of the vacancy, which needn't be the lowest in r²SCAN, with no correction for the cell's size. That isn't HSE06's value. As the potential relaxes it in this supercell, without DFT, the vacancy is lowest at O1. It is 0.13 eV higher at O2. In HSE06, O2 is the lowest, and O1 is 0.06 eV higher. Energies are counted from the vacancy's lowest form, and the potential's values, in the same supercell, are in brackets. Those values and all of the potential's other figures below come from structures that the potential relaxed and DFT didn't. The potential's figures are counted from its own lowest form, which it puts 0.13 eV below the one that is lowest in HSE06. The vacancy's hops calculated in HSE06 are one from O2 to O1, of 2.72 Å, with its saddle at 0.47 eV (0.64); one from O2 to O1, of 2.56 Å along ⟨1 2 −1⟩, at 0.61 eV (0.97); one from O2 to O2, of 2.81 Å in the bc plane, at 0.96 eV (1.01); one from O2 to O2, of 2.76 Å, at 1.04 eV (1.12). The potential's own energies, on structures that it relaxed and DFT didn't, give 0.97 eV in this supercell. Taken as they stand, DFT's give a path along c at 0.61 eV. That figure fails a check, so it may be far off, and doesn't count as a value. In the supercell the potential has 0.97 eV for the saddle that limits its own easiest path, and on the same structures, with no atom moved, a second potential, MACE-MPA-0, has 0.98 eV.", "The remaining notes are on the crystal's structure and ground state.", "Without a U, the gap in r²SCAN of a compound with moments on an open d shell can be several times too narrow.", "The ground state leaves out spin–orbit coupling, which is strong on Ru, and can change or remove the moments, and with them the order and any gap."]}, "run_times": {"this_calculation": ["PBEsol+U single point (24 atoms, 8 k-points, spin-polarised): 12 s on 4 vCPUs (Intel Xeon Platinum 8488C).", "HSE06 single point, 2 runs (24 atoms, 12 k-points, spin-polarised): 26 s each on 16 vCPUs (AMD EPYC).", "HSE06 single point, 23 runs (95 atoms, 5 k-points, spin-polarised, charged cell): 2.2 to 3.7 min each on 32 vCPUs (AMD EPYC), summing to 67 min.", "r²SCAN single point (24 atoms, 12 k-points, spin-polarised): 11 s on 4 vCPUs (AMD EPYC).", "r²SCAN single point, 26 runs (95 atoms, 5 k-points, spin-polarised, charged cell): 27 to 58 s each on 16 vCPUs (AMD EPYC), summing to 17 min.", "The learned potential PET-OMat, relaxations and nudged elastic bands for a vacancy's hops, then single points of the smaller cell in MACE-MPA-0 (95 atoms, at least 10 paths, minima and saddles relaxed again with 287 atoms): 8.4 min on 16 vCPUs (AMD EPYC).", "The learned potential PET-OMat, finite-difference Hessian to precondition DFT's steps, 6 runs (95 atoms): 58 to 96 s each on 4 vCPUs, summing to 8.1 min.", "Together these used 43 vCPU-hours."]}}